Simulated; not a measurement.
{"formula": "In5GaF8", "space_group": "I-4", "property": "second-order optical susceptibility", "method": {"name": "r²SCAN perturbation theory to third order, for the electrons at low frequency with the ions held", "program": "The DFT code, with our own scripts for the figures over directions", "known_error": "In our tests on 17 crystals with gaps over 1.5 eV in r²SCAN, a main entry was typically 15% from the one measured with infrared light and at worst 3 times it, in NaNO₂, and small entries were far rougher."}, "notes": ["The response has local fields but no excitons, and keeps r²SCAN's own gap, which is about 2.6 eV on its k-mesh, though a mesh can miss the band edges.", "d is half of χ⁽²⁾, in Voigt's notation with x, y and z along a, b and c. Symmetry, and Kleinman's at low frequency, gives the entries that aren't listed, and all change sign in the inverted crystal.", "A powder's d is Kurtz and Perry's root mean square over orientations, which ignores phase matching. The largest d is a size, without its sign.", "Miller's ratio is the powder's d over the cube of the mean linear susceptibility.", "The remaining notes are on the crystal's structure and ground state.", "The gap of a halide in r²SCAN is typically 25 to 35% too narrow, by our tests."], "caution": "Some of these results are doubtful; see the notes after them.", "values": {"powder_d_pm_per_V": 2.84, "largest_d_with_pump_and_harmonic_polarised_alike_pm_per_V": 3.88, "light_polarised_for_that_d": "at θ = 55° from z and φ = −9° from x", "d_pm_per_V": {"d31": -3.19, "d14": 1.07}, "refractive_indices_for_light_polarised": {"across c": 2.083, "along c": 2.072}, "miller_ratio_pm_per_V": 0.077}, "structure": {"cell": {"a": 7.323, "c": 10.393}, "sites": [["In", "2a", 0, 0, 0], ["In", "8g", 0.0167, 0.2429, 0.6229], ["Ga", "2c", 0, 0.5, 0.25], ["F", "8g", 0.0144, 0.3103, 0.8444], ["F", "8g", 0.0713, 0.313, 0.1532]], "relaxed_in": "r²SCAN", "starting_structure": "a calculated one from the Alexandria database"}, "ground_state": {"method": "r²SCAN", "program": "dft", "energy_above_hull_meV_per_atom": 87, "magnetic_order": "none"}, "notes_on_the_results": {"notes": ["A vibration at Γ is imaginary, at 28i cm⁻¹, so in r²SCAN the crystal would distort, unless zero-point motion or heat holds it. The values are for the structure as it stands."]}, "run_times": {"this_property": ["r²SCAN DFPT Raman tensors and χ⁽²⁾ with their ground state (14 atoms, 4×4×4 k-mesh, further k-points of its own for the field's response): 81 s on 16 vCPUs (AMD EPYC)."]}}